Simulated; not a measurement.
{"formula": "Ta2ZnAl", "space_group": "Amm2", "property": "optical response and colour of a metal", "method": {"name": "r²SCAN", "program": "dft", "known_error": "In our tests on 21 metals, its reflectance near 633 nm missed the measured one by 4 percentage points in the median, but by 19 to 28 in copper, TiN and AuAl₂, and in an earlier test by 38 in VN."}, "notes": ["The spectrum is that of independent particles, without local fields or spin–orbit coupling. The free electrons' damping isn't calculated, but taken as 0.1 eV. The transitions between bands are smeared by 0.1 eV, and their lifetimes, which would smooth peaks and dips, are left out.", "A reflectance is a flat surface's at normal incidence, and the colour is that of its mirror reflection in daylight. They and ε are means over polarisations. The film is free-standing and has that mean ε, and the sunlight is AM1.5G. The sphere is far smaller than the wavelength, and a value for a range is a mean over photon energy.", "The lowest plasmon is taken as the first energy at which ε₁ rises through zero with an ε₂ under 2, or under 5 if that zero is sharp. The strongest peak of energy loss can lie far higher. Over 8 eV ε₁ often grazes zero, so the plasmon can be many eV wide, and another zero could have counted. Its energy hasn't been tested against measurement."], "values": {"unscreened_plasma_energy_of_free_electrons_eV": 3.95, "least_unscreened_plasma_energy_over_polarisations_eV": 2.56, "polarisation_of_plasmon_and_onset": "along b", "lowest_plasmon_eV": 18.76, "interband_onset_eV": null, "reflectance_percent": {"450 nm": 47, "550 nm": 52, "633 nm": 50, "650 nm": 50}, "permittivity_at_633_nm": {"ε1": 6.0, "ε2": 20}, "interband_ε2": {"0.5 eV": 56, "0.75 eV": 39, "1 eV": 28, "1.25 eV": 24, "1.5 eV": 23, "2 eV": 20, "3 eV": 16, "5 eV": 12}, "colour_CIELAB": {"L*": 77, "a*": -3, "b*": 3, "C*": 4}, "sunlight_absorbed_by_an_opaque_piece_percent": 45, "daylight_through_a_10_nm_film_percent": 22, "width_of_hyperbolic_range_eV": 0.0, "absorption_of_a_small_sphere_in_water_um2_per_um3": {"400 to 700 nm": 12, "700 to 1350 nm": 5.3}, "mean_interband_ε2_from_800_to_2500_nm": 32}, "structure": {"cell": {"a": 4.114, "b": 2.979, "c": 10.582}, "sites": [["Ta", "2a", 0, 0, 0], ["Ta", "2b", 0.5, 0, 0.3461], ["Zn", "2a", 0, 0, 0.74], ["Al", "2b", 0.5, 0, 0.608]], "relaxed_in": "r²SCAN", "starting_structure": "a calculated one from the Alexandria database"}, "ground_state": {"method": "r²SCAN", "program": "dft", "energy_above_hull_meV_per_atom": 113, "magnetic_order": "none"}, "notes_on_the_results": {"notes": ["The free electrons' plasma energy is 3.95 eV (3.8 along a, 5.1 along b and 2.6 along c). The plasmon is given for light polarised along b, where the crystal conducts best. That polarisation's ε₁ first rises through zero at 1.23 eV, but with an ε₂ of 22 that is too damped to count as a plasmon. The lowest zero that is sharp, or has little loss, is the plasmon at 18.76 eV.", "For light polarised along b, the ε₂ of the transitions between bands is already over 1 at 0.3 eV, the lowest energy that is looked at, so no onset is given. A clear window, in which it stays under 1 just above the plasmon, is looked for only where the plasmon lies under 5 eV.", "At 633 nm, depending on the polarisation, it reflects 51% along a, 50% along b and 48% along c, a contrast of 3 points.", "The absorption of a small sphere of it in water has no strong, clear peak between 0.5 and 5 eV, but rises to 47 μm² per μm³ by 5 eV. The sphere's plasmon needs ε₁ near −3.5 and a small ε₂.", "From 4.93 eV to 6.33 eV, ε₁ is negative for one polarisation and positive for another, and that is the widest of several such stretches. But to count as hyperbolic it has to be larger in size than ε₂ in both, and no such range is 0.05 eV wide. Within that stretch it comes nearest at 5.64 eV, where ε is −2.0 + 7.8i along a, 2.8 + 9.5i along b and −4.7 + 10i along c."]}, "run_times": {"this_property": ["r²SCAN single point with independent-particle optics (4 atoms, 900 k-points, 450-point k-mesh for the optics, 53 bands, k·p interpolation between the k-points): 41 s on 4 vCPUs (AMD EPYC)."]}}